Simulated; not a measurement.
{"formula": "C8H14ClGaN6S2", "space_group": "P-1", "property": "point defect", "of": {"defect": "Ga vacancy"}, "method": {"name": "r²SCAN+rVV10 supercell at one k-point, searched from several starting structures in PBEsol, corrected for its size, and set against HSE06's band edges", "program": "VASP 6.6.1, with our DFT code for the band edges and the permittivity, our DFT code for the search for higher spins, and pydefect 0.10.1 for the correction"}, "notes": ["Charges from +3 to −1 were calculated, in a supercell of 192 atoms whose images lie 13.2 Å apart. There, at one mean-value k-point, away from Γ, VASP relaxed 14 defect structures with PBEsol, and then, with r²SCAN+rVV10, the best at each charge that the defect held. A relaxation stops, often at its first step in the second functional, once it is predicted to gain under 4 meV more in the first or 8 meV in the second, and that gain is counted. One that runs out of steps may have up to 50 meV left. The size correction (after Kumagai and Oba) uses a static permittivity of 3.3 to 5.5 by axis."], "caution": "Some of these results are doubtful; see the notes after them.", "values": {"host_band_gap_eV": 2.27, "stable_charges": null, "transition_levels": [{"charges": "+1/0", "above_valence_band_eV": null, "below_conduction_band_eV": null}, {"charges": "0/-1", "above_valence_band_eV": 0.8, "below_conduction_band_eV": 1.47}], "formation_energy_with_fermi_level_at_valence_band_top_eV": {"+1": null, "0": 3.59, "-1": 4.38}, "formation_energy_with_fermi_level_in_mid_gap_eV": 3.25, "growth_for_these_energies": {"chemical_potentials_from_elements_at_0_K_eV": {"Ga": -2.29}, "in_equilibrium_with": ["the phases into which the crystal would decompose, in its place", "elemental C", "solid C₃H₆N₆", "solid (NH₄)₂S from OQMD", "solid Ga₂(NH₃)₂S₃ from OQMD", "solid (NH₄)₂S₅ from the Materials Project"]}, "opposite_growth": {"chemical_potentials_from_elements_at_0_K_eV": {"Ga": -1.99}, "in_equilibrium_with": ["the phases into which the crystal would decompose, in its place", "elemental C", "solid C₃H₆N₆", "solid (NH₄)₂S from OQMD", "solid Ga₂(NH₃)₂S₃ from OQMD", "solid NH₃ from the Materials Project"], "adds_to_formation_energy_eV": 0.3}, "unpaired_electrons": {"+1": null, "0": 1, "-1": 0}}, "structure": {"cell": {"a": 7.432, "b": 8.3, "c": 12.78, "alpha": 71.93, "beta": 87.4, "gamma": 63.33}, "sites": [["Ga", "2i", 0.0586, 0.1718, 0.1995], ["C", "2i", 0.0292, 0.8267, 0.2345], ["C", "2i", 0.0585, 0.3017, 0.7665], ["C", "2i", 0.2068, 0.7694, 0.3089], ["C", "2i", 0.2396, 0.7585, 0.9803], ["C", "2i", 0.237, 0.1644, 0.5373], ["C", "2i", 0.3285, 0.5693, 0.3809], ["C", "2i", 0.4687, 0.0165, 0.3213], ["C", "2i", 0.4913, 0.7768, 0.0878], ["N", "2i", 0.0433, 1.0002, 0.8347], ["N", "2i", 0.1962, 0.9326, 0.913], ["N", "2i", 0.2557, 0.9044, 0.3017], ["N", "2i", 0.3672, 0.9997, 0.6288], ["N", "2i", 0.3829, 0.6809, 0.0655], ["N", "2i", 0.4246, 0.8716, 0.357], ["H", "2i", 0.0151, 0.561, 0.2983], ["H", "2i", 0.0483, 0.325, 0.8468], ["H", "2i", 0.123, 0.1344, 0.509], ["H", "2i", 0.1629, 0.2917, 0.5626], ["H", "2i", 0.2199, 0.2324, 0.7572], ["H", "2i", 0.2653, 0.5416, 0.4598], ["H", "2i", 0.3238, 0.1934, 0.4693], ["H", "2i", 0.3288, 0.8921, 0.6574], ["H", "2i", 0.3307, 0.4693, 0.3414], ["H", "2i", 0.3847, 0.9179, 0.0907], ["H", "2i", 0.4176, 0.3101, 0.8326], ["H", "2i", 0.4258, 0.5439, 0.1117], ["H", "2i", 0.41, 0.2062, 0.9762], ["H", "2i", 0.4825, 0.543, 0.399], ["S", "2i", 0.1228, 0.6208, 0.97], ["S", "2i", 0.3332, 0.229, 0.2114], ["Cl", "2i", 0.1532, 0.7201, 0.6782]], "relaxed_in": "r²SCAN+rVV10", "starting_structure": "a measured one from the Crystallography Open Database"}, "ground_state": {"method": "r²SCAN+rVV10", "program": "our DFT code", "energy_above_hull_meV_per_atom": 221, "magnetic_order": "none"}, "notes_on_the_results": {"notes": ["Aligned by the mean electrostatic potential, HSE06's valence-band top lies 0.36 eV below r²SCAN+rVV10's, and its conduction-band bottom 0.30 eV above r²SCAN+rVV10's, whose gap is 1.61 eV with the supercell's settings. Unless it is said below, a deep level stays put while those edges move, so its depth changes by that edge's shift.", "At a charge of +1, one Cl atom nearby moves 1.2 Å, and then has 1 S at 2.00 Å. At a charge of 0, with one unpaired electron and 69% of the atoms' spin on three N and one C, one Cl atom nearby moves 1.3 Å, and then has 1 S at 2.03 Å. At a charge of −1, one S atom nearby moves 1.5 Å, and then has 1 N at 1.72 Å and 1 C at 1.81 Å.", "By these energies the crystal can't form from Cl₂, H₂ and N₂ at 1000 K and 1 bar (−1.20 eV for Cl, −0.71 eV for H and −1.03 eV for N), so, of the growths that its competing phases allow, the one that needs the least of those gases is taken, whether or not it is the best. These energies put the crystal 221 meV per atom above its competing phases of other formulas, so it is taken as level with them, which narrows the chemical potentials' range or fixes them.", "Where a closed shell's last filled and first empty orbitals lay close in energy and were at least partly localised, our DFT code relaxed it in r²SCAN+rVV10 both without spin and as a triplet. For the charge of +1, where they lay 0.15 eV apart, the triplet puts a hole into the valence band, and so isn't counted as a state of the defect; its total energy is 0.01 eV higher than the closed shell's. With the true, wider gap the defect might hold such a triplet, so the spin at +1 is unsure in r²SCAN+rVV10. No state with opposed spins and no net moment was sought.", "The following capture's numbers are only for information, and aren't settled, since its level may in truth be shallow. At a charge of 0 the defect can capture an electron from the conduction-band bottom, which frees 1.47 eV. The atoms then rearrange, by 14.6 amu^½ Å in mass-weighted distance, and give 1.23 eV to phonons, so the emission peaks at 0.24 eV. Of that relaxation, 0.08 eV is the correction for the cell's size, mostly for the ions' polarisation beyond it. The motion and its forces are only those within the cell. An atom moves by 1.5 Å or more, so that distance is too long if a like site lies nearer. By the forces that set off that motion, the phonons' mean energy is 45 meV, and so the Huang–Rhys factor is 27. That makes the band 0.56 eV wide at half its height in the cold, and 0.66 eV at 300 K. The two states' parabolas cross 0.01 eV up, which is the classical barrier to capture without light. Any error in HSE06's gap passes into these energies.", "This method gives each carrier all of its band edge's move from r²SCAN to HSE06, or none of it, though a carrier may really take a part. Carriers that several atoms near the defect share are given none, which may leave the calculated state too low at a charge of +1. So the energy at a charge of +1 turns on that, and isn't settled. That leaves the list of stable charges and the level (+1/0) unsettled.", "These numbers aren't settled, and are only for information. The charges that came out stable are +1, 0 and −1. With the Fermi level at the valence-band top, the formation energy came out at 3.46 eV at a charge of +1. Counted from the valence-band top, the runs put the level (+1/0) at 0.13 eV.", "No growth is in equilibrium with so unstable a crystal. Its own atoms' chemical potentials are on average 0.22 eV higher than those that are used, and one element's may be many times that, which would shift the formation energies, but not the levels.", "The depth of the level (0/−1) is nearly all the valence-band top's move to HSE06's and the size correction, so it may in truth be shallow. By this method, the last hole at a charge of +1 is bound hardly more deeply, if at all, than one that traps itself in the perfect crystal, which gains perhaps 0.23 eV with its self-interaction avoided. So it may belong or pass to the host, and that charge may not be stable. Only the nearest neighbours are listed, so longer bonds may be left out.", "The remaining notes are on the crystal's structure and ground state.", "Its volume ends 5% smaller than in the measured structure from which it began. The calculation leaves out thermal and zero-point expansion.", "In our tests on crystals of molecules, so narrow a gap in r²SCAN+rVV10 was typically 25 to 40% narrower than HSE06's, which may itself be too narrow."], "on_the_method": {"known_error": "This sort of defect wasn't checked systematically, but donors' levels deeper than 0.1 eV were 0.4 eV from measured ones on average, and anion vacancies' 0.6 eV; formation energies were 0.5 eV off for Schottky and Frenkel pairs, nearly all in halides, and a like calculation of neutral oxygen vacancies was 0.8 eV off."}}, "run_times": {"this_property": ["Our DFT code, r²SCAN single point, 2 runs (64 atoms): 10 s (18 k-points) and 33 s (75 k-points) on 16 vCPUs (Intel Xeon).", "Our DFT code, r²SCAN single point with band energies, 3 runs (64 atoms): from 30 s (18 k-points, bands at 38 k-points) to 63 s (18 k-points, bands at 95 k-points) on 16 vCPUs (Intel Xeon), summing to 2.2 min.", "Our DFT code, HSE06 single point with band energies (64 atoms, 18 k-points, bands at 2 k-points): 6.1 min on 32 vCPUs (Intel Xeon).", "Our DFT code, r²SCAN DFPT Γ-point phonons, permittivity and Born charges with their ground state (64 atoms, 24 k-points, further k-points of its own for the field's response): 3.7 min on 16 vCPUs (AMD EPYC).", "pydefect, finite-size charge corrections, 18 runs: 2 to 4 s each on 4 vCPUs, summing to 42 s.", "Our DFT code, r²SCAN+rVV10 relaxation of a supercell's atoms, to compare its spins (191 atoms, 1 k-point, 4 steps): 4.7 min on 4 vCPUs (Intel Xeon).", "Our DFT code, r²SCAN+rVV10 relaxation of a supercell's atoms, to compare its spins (191 atoms, 1 k-point, spin-polarised, 8 steps): 6.8 min on 16 vCPUs (Intel Xeon).", "Its runs, timed or not, include those on the perfect crystal, and any on an element, but not those behind its hull of competing phases."]}}